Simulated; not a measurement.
{"series": "on α-cristobalite SiO₂(101) with 4.9 single silanols per nm²: first a precursor of Ti binds at O–H and loses OMe as MeOH; and in this step H₂O replaces the grafted group's OMe with OH, releasing MeOH", "what_changes": "the rest of the precursor", "about": "These values are gathered from the members' own records, and the series may have further members that aren't given here. A pair of members is compared in the methods that have both. The methods disagree on it if two put it in opposite orders, each by more than any stated margin, and it's otherwise too close to tell if one is within that margin. Signs are counted likewise. A percentage is null where the mean size is within the margin. Agreement between methods doesn't show that they're right.", "quantities": [{"quantity": "the barrier from the lowest earlier minimum on the surface to the saddle, in eV", "methods_and_checks": ["Plane-wave PAW DFT on slabs in VASP 6.6.1, with no zero-point terms. A learned potential proposed the structures, r²SCAN+rVV10 converged them, and any other method is a single point on those. This sort of step missed our check against measurements. Against 4 measured apparent activation energies, of silanes with silica's OH and of water with Al–CH₃, with zero-point terms added, r²SCAN+rVV10 was off by 0.27 eV on average (31% of their mean size), and too low in 2. On the same structures the error was 0.26 eV (30%) in HSE06-D3(BJ), 0.28 eV (33%) in rev-vdW-DF2, 0.48 eV (56%) in RPBE. Of 5 differences over 0.3 eV between those cases, r²SCAN+rVV10 had the right sign in 3, and was off by 0.45 eV (55%) on average. One reference was measured in supercritical CO₂, and one is our slope through two measured rates. No barrier of a metal precursor, or on a nitride, was checked. As a rough test of energies, one molecule's ligand exchanges in r²SCAN+rVV10 released this share of a whole cycle's measured heat, which includes the film's condensation: 72% for Al₂O₃. These checks, and any counts of repeated searches, are from calculations in our DFT code, another code. On our DFT code's structures for 81 cases, VASP's barriers and energies differed from that code's by a mean 0.016 eV in r²SCAN+rVV10 (1.4% of their mean size), by 0.009 eV or less in HSE06-D3(BJ) and RPBE (under 1%), and by 0.031 eV in rev-vdW-DF2 (3%). In the 38 quickest of 64 cases that were repeated whole, r²SCAN+rVV10's values differed by a median 0.013 eV (1%). But three of those searches ended with another path or site, and had values up to fourfold, or 1.5 eV, apart. RPBE has no dispersion term, so can put a state that dispersion binds, as it does a large adsorbed molecule, far too high. The methods' agreement is therefore also counted without it. A value “on a cluster” is a hybrid's on the slab, corrected to the named method on a cluster that is cut from it, and so isn't independent of that hybrid's."], "members": [{"member": "Ti(C₅Me₅)(OMe)₃", "r²SCAN+rVV10": 0.7, "HSE06-D3(BJ)": 0.87, "rev-vdW-DF2": 0.74, "RPBE": 1.05, "ωB97M-V on a cluster": 0.86}, {"member": "Ti(OMe)₄ monomer", "r²SCAN+rVV10": 0.32, "CCSD(T) on a cluster": 0.46, "HSE06-D3(BJ)": 0.36, "rev-vdW-DF2": 0.31, "RPBE": 0.27, "ωB97M-V on a cluster": 0.47}], "agreement": {"margin": 0.03, "all methods but RPBE and ωB97M-V on a cluster and CCSD(T) on a cluster": {"on_each_member's_sign": {"agree": 2, "disagree": 0}, "on_each_pair's_order": {"agree": 1, "disagree": 0}}, "all methods": {"on_each_member's_sign": {"agree": 2, "disagree": 0}, "on_each_pair's_order": {"agree": 1, "disagree": 0}}, "HSE06-D3(BJ) against r²SCAN+rVV10": {"on_each_member's_sign": {"agree": 2, "disagree": 0}, "on_each_pair's_order": {"agree": 1, "disagree": 0}, "mean_difference": 0.105, "mean_absolute_difference_as_percent_of_the_mean_size": 20.6, "mean_absolute_difference_in_changes_between_members_as_percent_of_their_mean_size": 34.2}, "rev-vdW-DF2 against r²SCAN+rVV10": {"on_each_member's_sign": {"agree": 2, "disagree": 0}, "on_each_pair's_order": {"agree": 1, "disagree": 0}, "mean_difference": 0.015, "mean_absolute_difference_as_percent_of_the_mean_size": 4.9, "mean_absolute_difference_in_changes_between_members_as_percent_of_their_mean_size": 13.2}, "RPBE against r²SCAN+rVV10": {"on_each_member's_sign": {"agree": 2, "disagree": 0}, "on_each_pair's_order": {"agree": 1, "disagree": 0}, "mean_difference": 0.15, "mean_absolute_difference_as_percent_of_the_mean_size": 39.2, "mean_absolute_difference_in_changes_between_members_as_percent_of_their_mean_size": 105.3}, "ωB97M-V on a cluster against r²SCAN+rVV10": {"on_each_member's_sign": {"agree": 2, "disagree": 0}, "on_each_pair's_order": {"agree": 1, "disagree": 0}, "mean_difference": 0.155, "mean_absolute_difference_as_percent_of_the_mean_size": 30.4, "mean_absolute_difference_in_changes_between_members_as_percent_of_their_mean_size": 2.6}}}, {"quantity": "the largest rise on the whole way from the reactants to the products, any desorption included, in eV", "methods_and_checks": ["Plane-wave PAW DFT on slabs in VASP 6.6.1, with no zero-point terms. A learned potential proposed the structures, r²SCAN+rVV10 converged them, and any other method is a single point on those. This sort of step missed our check against measurements. Against 4 measured apparent activation energies, of silanes with silica's OH and of water with Al–CH₃, with zero-point terms added, r²SCAN+rVV10 was off by 0.27 eV on average (31% of their mean size), and too low in 2. On the same structures the error was 0.26 eV (30%) in HSE06-D3(BJ), 0.28 eV (33%) in rev-vdW-DF2, 0.48 eV (56%) in RPBE. Of 5 differences over 0.3 eV between those cases, r²SCAN+rVV10 had the right sign in 3, and was off by 0.45 eV (55%) on average. One reference was measured in supercritical CO₂, and one is our slope through two measured rates. No barrier of a metal precursor, or on a nitride, was checked. As a rough test of energies, one molecule's ligand exchanges in r²SCAN+rVV10 released this share of a whole cycle's measured heat, which includes the film's condensation: 72% for Al₂O₃. These checks, and any counts of repeated searches, are from calculations in our DFT code, another code. On our DFT code's structures for 81 cases, VASP's barriers and energies differed from that code's by a mean 0.016 eV in r²SCAN+rVV10 (1.4% of their mean size), by 0.009 eV or less in HSE06-D3(BJ) and RPBE (under 1%), and by 0.031 eV in rev-vdW-DF2 (3%). In the 38 quickest of 64 cases that were repeated whole, r²SCAN+rVV10's values differed by a median 0.013 eV (1%). But three of those searches ended with another path or site, and had values up to fourfold, or 1.5 eV, apart. RPBE has no dispersion term, so can put a state that dispersion binds, as it does a large adsorbed molecule, far too high. The methods' agreement is therefore also counted without it. A value “on a cluster” is a hybrid's on the slab, corrected to the named method on a cluster that is cut from it, and so isn't independent of that hybrid's."], "members": [{"member": "Ti(C₅Me₅)(OMe)₃", "r²SCAN+rVV10": 0.93, "HSE06-D3(BJ)": 0.87, "rev-vdW-DF2": 0.88, "RPBE": 1.05, "ωB97M-V on a cluster": 0.86}, {"member": "Ti(OMe)₄ monomer", "r²SCAN+rVV10": 0.97, "CCSD(T) on a cluster": 0.92, "HSE06-D3(BJ)": 0.8, "rev-vdW-DF2": 0.85, "RPBE": 0.27, "ωB97M-V on a cluster": 0.86}], "agreement": {"margin": 0.03, "all methods but RPBE and ωB97M-V on a cluster and CCSD(T) on a cluster": {"on_each_member's_sign": {"agree": 2, "disagree": 0}, "on_each_pair's_order": {"agree": 0, "disagree": 1}}, "all methods": {"on_each_member's_sign": {"agree": 2, "disagree": 0}, "on_each_pair's_order": {"agree": 0, "disagree": 1}}, "HSE06-D3(BJ) against r²SCAN+rVV10": {"on_each_member's_sign": {"agree": 2, "disagree": 0}, "on_each_pair's_order": {"agree": 0, "disagree": 1}, "mean_difference": -0.115, "mean_absolute_difference_as_percent_of_the_mean_size": 12.1, "mean_absolute_difference_in_changes_between_members_as_percent_of_their_mean_size": 275.0}, "rev-vdW-DF2 against r²SCAN+rVV10": {"on_each_member's_sign": {"agree": 2, "disagree": 0}, "on_each_pair's_order": {"agree": 0, "disagree": 0, "too_close_to_tell": 1}, "mean_difference": -0.085, "mean_absolute_difference_as_percent_of_the_mean_size": 8.9, "mean_absolute_difference_in_changes_between_members_as_percent_of_their_mean_size": 175.0}, "RPBE against r²SCAN+rVV10": {"on_each_member's_sign": {"agree": 2, "disagree": 0}, "on_each_pair's_order": {"agree": 0, "disagree": 1}, "mean_difference": -0.29, "mean_absolute_difference_as_percent_of_the_mean_size": 43.2, "mean_absolute_difference_in_changes_between_members_as_percent_of_their_mean_size": 2050.0}, "ωB97M-V on a cluster against r²SCAN+rVV10": {"on_each_member's_sign": {"agree": 2, "disagree": 0}, "on_each_pair's_order": {"agree": 0, "disagree": 0, "too_close_to_tell": 1}, "mean_difference": -0.09, "mean_absolute_difference_as_percent_of_the_mean_size": 9.5, "mean_absolute_difference_in_changes_between_members_as_percent_of_their_mean_size": 100.0}}}, {"quantity": "the saddle's energy from the gas, in eV", "methods_and_checks": ["Plane-wave PAW DFT on slabs in VASP 6.6.1, with no zero-point terms. A learned potential proposed the structures, r²SCAN+rVV10 converged them, and any other method is a single point on those. This sort of step missed our check against measurements. Against 4 measured apparent activation energies, of silanes with silica's OH and of water with Al–CH₃, with zero-point terms added, r²SCAN+rVV10 was off by 0.27 eV on average (31% of their mean size), and too low in 2. On the same structures the error was 0.26 eV (30%) in HSE06-D3(BJ), 0.28 eV (33%) in rev-vdW-DF2, 0.48 eV (56%) in RPBE. Of 5 differences over 0.3 eV between those cases, r²SCAN+rVV10 had the right sign in 3, and was off by 0.45 eV (55%) on average. One reference was measured in supercritical CO₂, and one is our slope through two measured rates. No barrier of a metal precursor, or on a nitride, was checked. As a rough test of energies, one molecule's ligand exchanges in r²SCAN+rVV10 released this share of a whole cycle's measured heat, which includes the film's condensation: 72% for Al₂O₃. These checks, and any counts of repeated searches, are from calculations in our DFT code, another code. On our DFT code's structures for 81 cases, VASP's barriers and energies differed from that code's by a mean 0.016 eV in r²SCAN+rVV10 (1.4% of their mean size), by 0.009 eV or less in HSE06-D3(BJ) and RPBE (under 1%), and by 0.031 eV in rev-vdW-DF2 (3%). In the 38 quickest of 64 cases that were repeated whole, r²SCAN+rVV10's values differed by a median 0.013 eV (1%). But three of those searches ended with another path or site, and had values up to fourfold, or 1.5 eV, apart. RPBE has no dispersion term, so can put a state that dispersion binds, as it does a large adsorbed molecule, far too high. The methods' agreement is therefore also counted without it. A value “on a cluster” is a hybrid's on the slab, corrected to the named method on a cluster that is cut from it, and so isn't independent of that hybrid's."], "members": [{"member": "Ti(C₅Me₅)(OMe)₃", "r²SCAN+rVV10": -0.06, "HSE06-D3(BJ)": 0.15, "rev-vdW-DF2": 0.06, "RPBE": 0.76, "ωB97M-V on a cluster": 0.17}, {"member": "Ti(OMe)₄ monomer", "r²SCAN+rVV10": -0.48, "CCSD(T) on a cluster": -0.28, "HSE06-D3(BJ)": -0.38, "rev-vdW-DF2": -0.41, "RPBE": -0.02, "ωB97M-V on a cluster": -0.27}], "agreement": {"margin": 0.03, "all methods but RPBE and ωB97M-V on a cluster and CCSD(T) on a cluster": {"on_each_member's_sign": {"agree": 1, "disagree": 1}, "on_each_pair's_order": {"agree": 1, "disagree": 0}}, "all methods": {"on_each_member's_sign": {"agree": 0, "disagree": 1, "too_close_to_tell": 1}, "on_each_pair's_order": {"agree": 1, "disagree": 0}}, "HSE06-D3(BJ) against r²SCAN+rVV10": {"on_each_member's_sign": {"agree": 1, "disagree": 1}, "on_each_pair's_order": {"agree": 1, "disagree": 0}, "mean_difference": 0.155, "mean_absolute_difference_as_percent_of_the_mean_size": 57.4, "mean_absolute_difference_in_changes_between_members_as_percent_of_their_mean_size": 26.2}, "rev-vdW-DF2 against r²SCAN+rVV10": {"on_each_member's_sign": {"agree": 1, "disagree": 1}, "on_each_pair's_order": {"agree": 1, "disagree": 0}, "mean_difference": 0.095, "mean_absolute_difference_as_percent_of_the_mean_size": 35.2, "mean_absolute_difference_in_changes_between_members_as_percent_of_their_mean_size": 11.9}, "RPBE against r²SCAN+rVV10": {"on_each_member's_sign": {"agree": 0, "disagree": 1, "too_close_to_tell": 1}, "on_each_pair's_order": {"agree": 1, "disagree": 0}, "mean_difference": 0.64, "mean_absolute_difference_as_percent_of_the_mean_size": 237.0, "mean_absolute_difference_in_changes_between_members_as_percent_of_their_mean_size": 85.7}, "ωB97M-V on a cluster against r²SCAN+rVV10": {"on_each_member's_sign": {"agree": 1, "disagree": 1}, "on_each_pair's_order": {"agree": 1, "disagree": 0}, "mean_difference": 0.22, "mean_absolute_difference_as_percent_of_the_mean_size": 81.5, "mean_absolute_difference_in_changes_between_members_as_percent_of_their_mean_size": 4.8}}}, {"quantity": "the adsorption energy, in eV", "methods_and_checks": ["Plane-wave PAW DFT on slabs in VASP 6.6.1, with no zero-point terms. A learned potential proposed the structures, r²SCAN+rVV10 converged them, and any other method is a single point on those. This sort of step missed our check against measurements. Against 4 measured apparent activation energies, of silanes with silica's OH and of water with Al–CH₃, with zero-point terms added, r²SCAN+rVV10 was off by 0.27 eV on average (31% of their mean size), and too low in 2. On the same structures the error was 0.26 eV (30%) in HSE06-D3(BJ), 0.28 eV (33%) in rev-vdW-DF2, 0.48 eV (56%) in RPBE. Of 5 differences over 0.3 eV between those cases, r²SCAN+rVV10 had the right sign in 3, and was off by 0.45 eV (55%) on average. One reference was measured in supercritical CO₂, and one is our slope through two measured rates. No barrier of a metal precursor, or on a nitride, was checked. As a rough test of energies, one molecule's ligand exchanges in r²SCAN+rVV10 released this share of a whole cycle's measured heat, which includes the film's condensation: 72% for Al₂O₃. These checks, and any counts of repeated searches, are from calculations in our DFT code, another code. On our DFT code's structures for 81 cases, VASP's barriers and energies differed from that code's by a mean 0.016 eV in r²SCAN+rVV10 (1.4% of their mean size), by 0.009 eV or less in HSE06-D3(BJ) and RPBE (under 1%), and by 0.031 eV in rev-vdW-DF2 (3%). In the 38 quickest of 64 cases that were repeated whole, r²SCAN+rVV10's values differed by a median 0.013 eV (1%). But three of those searches ended with another path or site, and had values up to fourfold, or 1.5 eV, apart. RPBE has no dispersion term, so can put a state that dispersion binds, as it does a large adsorbed molecule, far too high. The methods' agreement is therefore also counted without it. A value “on a cluster” is a hybrid's on the slab, corrected to the named method on a cluster that is cut from it, and so isn't independent of that hybrid's."], "members": [{"member": "Ti(C₅Me₅)(OMe)₃", "r²SCAN+rVV10": -0.76, "HSE06-D3(BJ)": -0.72, "rev-vdW-DF2": -0.68, "RPBE": -0.29, "ωB97M-V on a cluster": -0.69}, {"member": "Ti(OMe)₄ monomer", "r²SCAN+rVV10": -0.8, "CCSD(T) on a cluster": -0.74, "HSE06-D3(BJ)": -0.74, "rev-vdW-DF2": -0.72, "RPBE": -0.29, "ωB97M-V on a cluster": -0.74}], "agreement": {"margin": 0.03, "all methods but RPBE and ωB97M-V on a cluster and CCSD(T) on a cluster": {"on_each_member's_sign": {"agree": 2, "disagree": 0}, "on_each_pair's_order": {"agree": 0, "disagree": 0, "too_close_to_tell": 1}}, "all methods": {"on_each_member's_sign": {"agree": 2, "disagree": 0}, "on_each_pair's_order": {"agree": 0, "disagree": 0, "too_close_to_tell": 1}}, "HSE06-D3(BJ) against r²SCAN+rVV10": {"on_each_member's_sign": {"agree": 2, "disagree": 0}, "on_each_pair's_order": {"agree": 0, "disagree": 0, "too_close_to_tell": 1}, "mean_difference": 0.05, "mean_absolute_difference_as_percent_of_the_mean_size": 6.4, "mean_absolute_difference_in_changes_between_members_as_percent_of_their_mean_size": 50.0}, "rev-vdW-DF2 against r²SCAN+rVV10": {"on_each_member's_sign": {"agree": 2, "disagree": 0}, "on_each_pair's_order": {"agree": 1, "disagree": 0}, "mean_difference": 0.08, "mean_absolute_difference_as_percent_of_the_mean_size": 10.3, "mean_absolute_difference_in_changes_between_members_as_percent_of_their_mean_size": 0.0}, "RPBE against r²SCAN+rVV10": {"on_each_member's_sign": {"agree": 2, "disagree": 0}, "on_each_pair's_order": {"agree": 0, "disagree": 0, "too_close_to_tell": 1}, "mean_difference": 0.49, "mean_absolute_difference_as_percent_of_the_mean_size": 62.8, "mean_absolute_difference_in_changes_between_members_as_percent_of_their_mean_size": 100.0}, "ωB97M-V on a cluster against r²SCAN+rVV10": {"on_each_member's_sign": {"agree": 2, "disagree": 0}, "on_each_pair's_order": {"agree": 1, "disagree": 0}, "mean_difference": 0.065, "mean_absolute_difference_as_percent_of_the_mean_size": 8.3, "mean_absolute_difference_in_changes_between_members_as_percent_of_their_mean_size": 25.0}}}, {"quantity": "the reaction energy, in eV", "methods_and_checks": ["Plane-wave PAW DFT on slabs in VASP 6.6.1, with no zero-point terms. A learned potential proposed the structures, r²SCAN+rVV10 converged them, and any other method is a single point on those. This sort of step missed our check against measurements. Against 4 measured apparent activation energies, of silanes with silica's OH and of water with Al–CH₃, with zero-point terms added, r²SCAN+rVV10 was off by 0.27 eV on average (31% of their mean size), and too low in 2. On the same structures the error was 0.26 eV (30%) in HSE06-D3(BJ), 0.28 eV (33%) in rev-vdW-DF2, 0.48 eV (56%) in RPBE. Of 5 differences over 0.3 eV between those cases, r²SCAN+rVV10 had the right sign in 3, and was off by 0.45 eV (55%) on average. One reference was measured in supercritical CO₂, and one is our slope through two measured rates. No barrier of a metal precursor, or on a nitride, was checked. As a rough test of energies, one molecule's ligand exchanges in r²SCAN+rVV10 released this share of a whole cycle's measured heat, which includes the film's condensation: 72% for Al₂O₃. These checks, and any counts of repeated searches, are from calculations in our DFT code, another code. On our DFT code's structures for 81 cases, VASP's barriers and energies differed from that code's by a mean 0.016 eV in r²SCAN+rVV10 (1.4% of their mean size), by 0.009 eV or less in HSE06-D3(BJ) and RPBE (under 1%), and by 0.031 eV in rev-vdW-DF2 (3%). In the 38 quickest of 64 cases that were repeated whole, r²SCAN+rVV10's values differed by a median 0.013 eV (1%). But three of those searches ended with another path or site, and had values up to fourfold, or 1.5 eV, apart. RPBE has no dispersion term, so can put a state that dispersion binds, as it does a large adsorbed molecule, far too high. The methods' agreement is therefore also counted without it. A value “on a cluster” is a hybrid's on the slab, corrected to the named method on a cluster that is cut from it, and so isn't independent of that hybrid's."], "members": [{"member": "Ti(C₅Me₅)(OMe)₃", "r²SCAN+rVV10": -0.03, "HSE06-D3(BJ)": -0.04, "rev-vdW-DF2": -0.01, "RPBE": -0.14}, {"member": "Ti(OMe)₄ monomer", "note": "In HSE06-D3(BJ) and RPBE another of its products lies lower.", "r²SCAN+rVV10": 0.09, "HSE06-D3(BJ)": 0.12, "rev-vdW-DF2": 0.14, "RPBE": 0.07}], "agreement": {"margin": 0.03, "all methods but RPBE": {"on_each_member's_sign": {"agree": 1, "disagree": 0, "too_close_to_tell": 1}, "on_each_pair's_order": {"agree": 1, "disagree": 0}}, "all methods": {"on_each_member's_sign": {"agree": 1, "disagree": 0, "too_close_to_tell": 1}, "on_each_pair's_order": {"agree": 1, "disagree": 0}}, "HSE06-D3(BJ) against r²SCAN+rVV10": {"on_each_member's_sign": {"agree": 1, "disagree": 0, "too_close_to_tell": 1}, "on_each_pair's_order": {"agree": 1, "disagree": 0}, "mean_difference": 0.01, "mean_absolute_difference_as_percent_of_the_mean_size": 33.3, "mean_absolute_difference_in_changes_between_members_as_percent_of_their_mean_size": 33.3}, "rev-vdW-DF2 against r²SCAN+rVV10": {"on_each_member's_sign": {"agree": 1, "disagree": 0, "too_close_to_tell": 1}, "on_each_pair's_order": {"agree": 1, "disagree": 0}, "mean_difference": 0.035, "mean_absolute_difference_as_percent_of_the_mean_size": 58.3, "mean_absolute_difference_in_changes_between_members_as_percent_of_their_mean_size": 25.0}, "RPBE against r²SCAN+rVV10": {"on_each_member's_sign": {"agree": 1, "disagree": 0, "too_close_to_tell": 1}, "on_each_pair's_order": {"agree": 1, "disagree": 0}, "mean_difference": -0.065, "mean_absolute_difference_as_percent_of_the_mean_size": 108.3, "mean_absolute_difference_in_changes_between_members_as_percent_of_their_mean_size": 75.0}}}]}